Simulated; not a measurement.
{"formula": "TaMoTe4", "space_group": "Pmn2_1", "property": "Bader charges", "method": {"name": "r²SCAN+rVV10, with Bader's analysis of the density", "program": "our DFT code", "known_error": "In our tests on over 100 crystals, our DFT code's and VASP's mean charges of an element differed by 0.01 e in the median, and by about 0.3 e at most, in perchlorates, where our DFT code's match a calculation with all the electrons."}, "notes": ["Sites are numbered by element in the order of the structure's list, and are given only where an element's atoms differ by 0.05 e or more.", "A Bader charge is not an oxidation state: in a salt it's usually smaller, and in an alloy it also counts how the atoms share the space.", "Our own script averages the atoms' charges, and gives any maximum of the density on a bond between two like atoms of a non-metal or metalloid to those atoms.", "Electrons between the atoms, as in an electride, count as an atom's unless the density has a maximum there.", "The values leave out spin–orbit coupling."], "values": {"mean_charges_e": {"Ta": 1.21, "Mo": 0.53, "Te": -0.44}, "charges_of_unlike_sites_e": {"Te1": -0.45, "Te2": -0.41, "Te3": -0.37, "Te4": -0.51}, "mean_basin_volumes_Å3": {"Ta": 15.1, "Mo": 16.2, "Te": 31.3}}, "structure": {"cell": {"a": 3.545, "b": 6.506, "c": 13.557}, "sites": [["Ta", "2a", 0, 0.0644, 0], ["Mo", "2a", 0, 0.5756, 0.4866], ["Te", "2a", 0, 0.1884, 0.3906], ["Te", "2a", 0, 0.3279, 0.8417], ["Te", "2a", 0, 0.6673, 0.0964], ["Te", "2a", 0, 0.8332, 0.6469]], "relaxed_in": "r²SCAN+rVV10", "starting_structure": "a calculated one, made by putting other elements into a structure from the Materials Project or the Crystallography Open Database and relaxing it with the learned potential PET-OMat"}, "ground_state": {"method": "r²SCAN+rVV10", "program": "our DFT code", "energy_above_hull_meV_per_atom": 6, "magnetic_order": "none"}, "run_times": {"this_property": ["Our DFT code, r²SCAN+rVV10 single point with Bader charges (12 atoms, 288 k-points): 28 s on 16 vCPUs (AMD EPYC)."]}}